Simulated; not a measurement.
{"formula": "Mg3Pt", "space_group": "P6_3/mmc", "property": "phonon-limited electrical resistivity", "method": {"name": "An attempt at harmonic phonons and their coupling to the electrons by linear response in PBEsol, with spin–orbit coupling", "program": "dft", "known_error": "In our tests on 16 heavy metals it gave 0.6 to 1.3 times the measured resistivities, and typically 0.85 times."}, "notes": ["The second relaxation has no spin–orbit coupling.", "It's in PBEsol since the DFT code's linear response in r²SCAN doesn't take spin–orbit coupling.", "The remaining notes are on the crystal's structure and ground state.", "A real form can lie above another if it is made at high pressure or temperature. DFT can also misrank two forms, as r²SCAN puts rutile above anatase, and hcp Co above bcc."], "caution": "The crystal's structure or ground state is in some doubt; see the notes after the results.", "structure": {"cell": {"a": 4.594, "c": 8.281}, "sites": [["Mg", "2b", 0, 0, 0.25], ["Mg", "4f", "1/3", "2/3", 0.5771], ["Pt", "2c", "1/3", "2/3", 0.25]], "relaxed_in": "r²SCAN", "starting_structure": "a calculated one from the Materials Project"}, "values": {"resistivity_300K_microohm_cm": null}, "ground_state": {"method": "r²SCAN", "program": "dft", "energy_above_hull_meV_per_atom": 17, "magnetic_order": "none"}, "notes_on_the_results": {"notes": ["No value is given. In PBEsol it has an imaginary harmonic phonon, of 3.8i meV at q = (0.33, 0, 0) in the reciprocal axes of the cell that is given. The crystal may distort, or be held by its atoms' own motion, or the functional may be wrong. A mode this small can also come from too few k-points. In that phonon, Mg has 96% of the atoms' mean square displacement. That displacement is 61% along c and 39% in the plane of a and b. Of the mean square motion between Mg and its nearest neighbours (Pt and Mg), 2% is along the bonds and the rest across them. The run stops at the first phonon past about 2.5i meV, so any that it hadn't reached may be more strongly imaginary. For the linear response, the crystal was first relaxed again in PBEsol, where its volume is 0.6% smaller.", "The remaining notes are on the crystal's structure and ground state.", "The crystal lies 17 meV per atom above another structure of this formula, one from the Materials Project in space group P6_3cm."]}, "run_times": {"this_property": ["PBEsol single point, 2 runs (8 atoms): 5 s (75 k-points) and 11 s (726 k-points) on 4 vCPUs (AMD EPYC).", "PBEsol relaxation (8 atoms, 320 k-points, 5 steps): 12 s on 4 vCPUs (AMD EPYC).", "PBEsol+SOC DFPT electron–phonon coupling with its ground state, Boltzmann resistivity and Eliashberg equations, stopped early after an imaginary phonon (8 atoms, 144 k-points, 18-point q-mesh): 4.6 min on 60 vCPUs (AMD EPYC).", "Together these used 4.6 vCPU-hours."]}}